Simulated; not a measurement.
{"formula": "AgAuSe", "space_group": "Cmcm", "property": "large polarons", "method": {"name": "r²SCAN, by Fröhlich's model and Feynman's solution of it, from the band masses, the Born charges and the vibrations at Γ", "program": "dft", "known_error": "In our tests on six simple semiconductors and halides, the electrons' coupling lay within 20% of the value that follows from measurements in five (listed by Devreese, arXiv:cond-mat/0004497) and was half of it in CuCl (whose measured phonon we took from memory), and holes, edges of d or f bands and compounds of Pb, Bi or Po weren't tested."}, "notes": ["Spin–orbit coupling is left out. Where an edge is made of the levels of Au or Se, other than s levels, it can change that carrier's mass severalfold, and the other values change with the mass.", "Masses are in electron masses, at the polar phonons' energy from each band edge, and α is the Fröhlich coupling. The model leaves out short-range forces, which can trap a carrier whatever its α.", "Here k is in the reciprocal vectors of the cell that is given.", "The remaining notes are on the crystal's structure and ground state.", "r²SCAN puts Cu's and Ag's filled d levels too high, so such a compound's gap is typically 0.6 to 1.1 eV too narrow, and can close."], "caution": "Some of these results are doubtful; see the notes after them.", "structure": {"cell": {"a": 4.632, "b": 8.324, "c": 7.41}, "sites": [["Ag", "4c", 0, 0.4753, 0.25], ["Au", "4a", 0, 0, 0], ["Se", "4c", 0, 0.8076, 0.25]], "relaxed_in": "r²SCAN", "starting_structure": "a calculated one from the Alexandria database"}, "values": {"electron_frohlich_coupling": null, "electron_polaron_binding_meV": null, "electron_polaron_mass_m_e": null, "hole_frohlich_coupling": null, "hole_polaron_binding_meV": null, "hole_polaron_mass_m_e": null, "mean_longitudinal_polar_phonon_meV": null}, "ground_state": {"method": "r²SCAN", "program": "dft", "energy_above_hull_meV_per_atom": 22, "magnetic_order": "none"}, "notes_on_the_results": {"notes": ["A polar vibration is so soft that the coupling depends on small errors in the forces. The lowest polar one lies at 51 cm⁻¹, and its kinetic energy is 91% Au. Adding (2.5 meV)² to the square of each vibration's energy changes the coupling by more than our limit of 8%.", "ε∞ is 9.00 and ε₀ is 11.0, and 1/ε∞ − 1/ε₀, as a mean over directions, is 0.0204. The longitudinal polar modes that screen most lie between 8 and 29 meV. One mean stands for them only roughly. Of all this, only ε∞ counts as a value.", "Electrons, at a point near k = (0, 0.14, 0): the conductivity mass is 0.27, and α uses ⟨√m⟩² = 0.27. Summed over the polar modes, α is 0.36, and with a mean phonon of 12 meV the length √(ħ/2mω) is 33.8 Å. The polaron is bound by 4.5 meV, and its mass is 0.29. Another valley at a point near k = (0.58, 0, 0), 0.15 eV further from the gap, is left out. None of these numbers for the electrons counts as a value, since they rest on that soft vibration.", "Holes, at Γ: the conductivity mass is 0.48, and α uses ⟨√m⟩² = 0.64. Summed over the polar modes, α is 0.59, and with a mean phonon of 12 meV the length √(ħ/2mω) is 22.2 Å. The polaron is bound by 7.2 meV, and its mass is 0.54. With the band's anisotropy, the coupling is taken to add to the polaron's mass as α = 0.73 would in a round band. By direction and band, the masses run from about 0.20 to 1.8 or more, so one mass stands for them only roughly. None of these numbers for the holes counts as a value, since they rest on that soft vibration.", "With so narrow a calculated gap, ε∞ and a light band's mass can be far off, and the polarons' values with them.", "The remaining notes are on the crystal's structure and ground state.", "Another structure of this formula, one from Alexandria in space group C2/m, lies 15 meV per atom below the crystal."]}, "run_times": {"this_property": ["r²SCAN DFPT Γ-point phonons, permittivity and Born charges with their ground state (6 atoms, 320 k-points, 847-point k-mesh for the density and further k-points of its own for the field's response): 1.8 min on 16 vCPUs (Intel Xeon).", "r²SCAN single point with band energies, 6 runs (6 atoms, 180 k-points): from 11 s (bands at 1 k-point) to 22 s (bands at 99 k-points) on 4 vCPUs (Intel Xeon), summing to 86 s.", "Together these used 34 vCPU-minutes."]}}